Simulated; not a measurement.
{"formula": "Cs5P5Se12", "space_group": "P-4", "property": "the band gap in LAK, TASK, mTASK or HLE17, semilocal stand-ins for a hybrid", "method": {"name": "a meta-GGA made for gaps, starting from the crystal as relaxed in r²SCAN+rVV10", "program": "VASP 6.6.1", "settings": {"functional": "LAK"}, "run_in": "LAK", "in_general": "Each meta-GGA is self-consistent on the ground state's structure and magnetic order, without spin–orbit coupling. Against measured gaps, our mean signed errors for s–p semiconductors and for insulators over 4.5 eV were: TASK +0.1 and −0.5 eV, mTASK +0.4 and +0.5, LAK −0.2 and −2.4, HLE17 −0.3 and −1.7, and r²SCAN −0.6 and −2.5. All were low for oxides with empty d shells, and TASK averaged −0.7 in oxides and fluorides. VASP gives the levels, and our own scripts find the band edges. Any check in GPAW calls Libxc through a wrapper of our own for LAK and HLE17, and makes some of its PAW files afresh."}, "structure": {"cell": {"a": 13.877, "c": 7.524}, "sites": [["Cs", "2e", 0, 0, 0.2478], ["Cs", "4h", 0.0334, 0.3239, 0.2541], ["Cs", "4h", 0.3141, 0.3455, 0.7299], ["P", "2g", 0, 0.5, 0.7555], ["P", "4h", 0.1132, 0.7444, 0.7469], ["P", "4h", 0.2016, 0.6066, 0.7328], ["Se", "4h", 0.0352, 0.314, 0.7487], ["Se", "4h", 0.1301, 0.5209, 0.9577], ["Se", "4h", 0.1487, 0.8231, 0.5071], ["Se", "4h", 0.151, 0.816, 0.9925], ["Se", "4h", 0.1629, 0.5335, 0.4888], ["Se", "4h", 0.3508, 0.6292, 0.782]], "relaxed_in": "r²SCAN+rVV10", "starting_structure": "a measured one from the Crystallography Open Database"}, "values": {"band_gap_in_LAK_in_eV": 1.88, "excess_of_the_least_direct_gap_over_the_band_gap_in_LAK_in_eV": 0.14}, "notes_on_the_results": {"notes": ["Band gap in LAK, by VASP, on the structure that r²SCAN+rVV10 gave: 1.88 eV, indirect, from Γ to M. The least direct gap is 2.02 eV, at a point near k = (0.11, 0, 0). Here k is in the reciprocal axes of the conventional cell.", "Band gap in r²SCAN+rVV10 itself, by our DFT code in the ground state: 1.72 eV, indirect, from Γ to M."]}, "run_times": {"this_calculation": ["VASP, LAK ground state and band-edge search (44 atoms, 8 k-points): 78 min on 16 vCPUs (AMD EPYC)."]}}